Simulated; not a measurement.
{"material": "ScSe on β-Ga₂O₃(100)", "family": "contacts to zinc oxide and gallium oxide", "design": {"semiconductor": "beta-Ga2O3", "face": "(100)", "contact": "ScSe"}, "name": "ScSe on β-Ga₂O₃(100)", "semiconductor": "beta-Ga2O3", "semiconductor_face": "(100)", "contact": "ScSe", "contact_structure": "relaxed from COD 1537916", "contact_space_group": "Fm-3m", "spin": "none, so any magnetic order is left out", "terminating_element": null, "segregated_element": null, "method": "Periodic cells of alternating semiconductor and contact, each with two interfaces and its own orientation of the contact, which takes the strain. The learned potential PET-MAD chose each cell's endings and arrangement. The DFT code then relaxed all but the semiconductor's middle in r²SCAN (PAW, 480 eV). A barrier joins r²SCAN's Fermi level to the bulk's HSE06 band edges through the electrostatic potential in that middle. It and the interface energy are means of the cell's two interfaces. The interface energy is against the bulk semiconductor and the strained contact, whose strain energy is the learned potential's, at the chemical potentials given, which are in the middle of any range that is left free, and against the pure element for any added atoms. That with no reservoir has each cell at the potentials that favour it least, of those that the two crystals allow. A relaxation has settled once its forces are under 0.12 eV/Å and the next step promises under 0.03 eV, or once they are under 0.35 eV/Å and two steps have gained under 0.03 eV.", "check_against_measurements": {"summary": "This method failed its comparison with measurements on such contacts. Against published electron barriers of 28 contacts on ZnO and β-Ga₂O₃, it was 0.57 eV off (root mean square), and 0.28 eV too low on average. The difference between two contacts was 0.75 eV off, which is worse than the 0.25 eV of predicting none, as it makes barriers vary with the metal far more than measured ones do. Compounds and interface energies are unchecked. That comparison came before the search was made to favour stoichiometric faces, and a rerun of most of its cases was still worse than predicting none. The calculated gaps of ZnO and β-Ga₂O₃ are only 2.50 and 4.19 eV, against a measured 3.35 (as quoted in Allen's thesis, University of Canterbury, 2008) and 4.88 (as quoted by Mock et al., Physical Review B 96, 245205, 2017), so hole barriers are probably too low. So these values are this method's, and aren't known to be a real contact's.", "properties": {}}, "notes": ["every interface is clean and at 0 K; the search lets the outer 3 to 4 Å of each crystal mix, which for a reactive metal can take up most or all of the contact, as that may be only 11 Å thick", "the search is short and can miss the lowest arrangement, and the barriers have no image lowering or band bending", "the k-mesh is shifted to leave out the zone's centre, so states at a band's very edge aren't sampled; a negative barrier means that the Fermi level lies in the band, and its size is rough", "in choosing the cells, any more or less O than a stoichiometric face has was priced at whichever end of the semiconductor's range of chemical potentials favours it least"], "caution": "Some of these results are doubtful; see the notes after them.", "electron_barrier_eV": -0.25, "hole_barrier_eV": 4.44, "hse06_band_gap_eV": 4.19, "interface_energy_J_per_m2": -3.3, "interface_energy_with_no_reservoir_J_per_m2": -1.42, "values_are": "means over the cells", "cells_without_a_result": 0, "barrier_standard_error_eV": 0.27, "barrier_standard_error_is": "from the 0.27 eV by which such a contact's cells usually scatter", "chemical_potentials_against_the_elements_eV": {"Ga": -2.61, "O": -1.74, "Sc": -1.82, "Se": -1.82}, "cells": [{"contact_face": "(100)", "contact_strains_percent": [-0.5, -4.9], "area_angstrom2": 70.6, "formula": "Ga69O113Sc25Se25", "electron_barrier_eV": -0.25, "hole_barrier_eV": 4.44, "interface_energy_J_per_m2": -3.3, "k_mesh": [4, 4, 1], "largest_force_eV_per_angstrom": 0.093, "relaxation_settled": true, "thickest_mixed_layer_angstrom": 1.0, "contact_atoms": 50, "contact_atoms_over_3.6_angstrom_from_the_semiconductors": 29, "structure_from_the_learned_potential": {"lattice_angstrom": [[6.077, 5.808, 0.0], [-6.077, 5.808, 0.0], [2.487, 3.606, 43.064]], "species": ["Se", "Se", "Se", "Se", "Se", "Sc", "Sc", "Sc", "Sc", "Sc", "Se", "Se", "Se", "Se", "Se", "Sc", "Sc", "Sc", "Sc", "O", "Sc", "O", "Ga", "O", "O", "O", "O", "O", "O", "Ga", "O", "O", "O", "O", "O", "O", "O", "Ga", "O", "Ga", "Ga", "Ga", "Ga", "Ga", "Ga", "Ga", "O", "O", "O", "O", "O", "O", "O", "O", "Ga", "Ga", "Ga", "Ga", "Ga", "Ga", "Ga", "Ga", "O", "O", "O", "O", "O", "O", "O", "O", "O", "O", "O", "O", "O", "O", "O", "O", "Ga", "Ga", "Ga", "Ga", "Ga", "Ga", "Ga", "Ga", "O", "O", "O", "O", "O", "O", "O", "O", "Ga", "Ga", "Ga", "Ga", "Ga", "Ga", "Ga", "Ga", "O", "O", "O", "O", "O", "O", "O", "O", "O", "O", "O", "O", "O", "O", "O", "O", "Ga", "Ga", "Ga", "Ga", "Ga", "Ga", "Ga", "Ga", "O", "O", "O", "O", "O", "O", "O", "O", "Ga", "Ga", "Ga", "Ga", "Ga", "Ga", "Ga", "Ga", "O", "O", "O", "O", "O", "O", "O", "O", "O", "O", "O", "O", "O", "O", "O", "O", "Ga", "Ga", "Ga", "Ga", "Ga", "Ga", "Ga", "Ga", "O", "O", "O", "O", "O", "O", "O", "O", "Ga", "Ga", "Ga", "Ga", "Ga", "Ga", "Ga", "Ga", "O", "O", "O", "O", "O", "O", "O", "O", "O", "O", "Ga", "O", "O", "O", "Sc", "Ga", "Sc", "O", "Sc", "O", "Ga", "Sc", "O", "O", "Se", "Se", "Se", "Sc", "Sc", "Se", "Se", "Sc", "Sc", "Se", "Sc", "Sc", "Se", "Se", "Se", "Se", "Sc", "Sc", "Sc", "Sc", "Sc", "Se", "Se", "Se", "Se", "Se"], "cartesian_positions_angstrom": [[0.883, 4.731, -18.662], [-0.406, 1.162, -18.635], [-2.64, 5.809, -18.62], [2.308, 8.2, -18.585], [-1.528, 9.349, -18.583], [1.966, 2.406, -18.177], [-1.466, 3.52, -17.577], [0.997, 10.452, -17.753], [3.28, 5.848, -17.553], [-1.644, 7.456, -16.499], [-4.272, 6.624, -15.961], [2.872, 3.969, -15.728], [-0.676, 5.131, -15.684], [3.897, 7.58, -15.604], [0.339, 8.963, -15.548], [-1.387, 10.094, -13.55], [1.514, 7.535, -13.38], [-1.592, 4.368, -13.315], [1.541, 4.432, -13.26], [5.836, 5.923, -13.238], [-4.576, 6.97, -13.229], [2.974, 5.878, -13.157], [4.454, 7.188, -13.106], [-2.794, 5.965, -13.086], [0.031, 2.915, -12.992], [0.068, 5.917, -12.971], [-3.009, 8.687, -12.858], [-2.915, 2.866, -12.86], [-0.204, 8.591, -12.751], [-1.437, 7.156, -12.713], [-1.502, 1.589, -11.099], [1.531, 7.468, -11.098], [1.519, 4.259, -11.072], [1.497, 1.568, -11.086], [-1.495, 4.259, -11.052], [-1.519, 10.077, -11.049], [1.532, 10.074, -10.949], [0.004, 2.914, -10.869], [-1.55, 7.392, -10.862], [-3.07, 2.991, -10.843], [3.038, 2.98, -10.834], [0.041, 8.865, -10.788], [1.525, 5.888, -10.093], [4.555, 5.835, -10.037], [-4.561, 5.841, -9.993], [-1.511, 5.764, -9.92], [3.025, 5.87, -9.053], [0.051, 5.843, -9.019], [-0.018, 0.078, -9.012], [-3.05, 5.86, -8.98], [0.003, 2.899, -8.969], [3.02, 2.912, -8.945], [-3.021, 2.89, -8.945], [0.002, 8.703, -8.913], [-1.506, 2.912, -7.866], [1.508, 2.93, -7.862], [-1.532, 8.73, -7.861], [1.535, 8.734, -7.856], [3.033, 5.751, -7.05], [0.015, 5.751, -7.033], [-0.005, 11.555, -7.036], [-3.04, 5.746, -7.02], [-1.506, 4.545, -7.06], [4.548, 4.547, -7.044], [-4.558, 4.542, -7.024], [1.522, 4.538, -7.015], [-1.517, 7.145, -6.918], [4.558, 7.146, -6.914], [-4.563, 7.153, -6.912], [1.528, 7.147, -6.913], [-3.036, 5.958, -5.074], [0.0, 0.149, -5.077], [-0.002, 5.959, -5.076], [3.04, 5.959, -5.079], [-3.038, 8.578, -4.931], [0.0, 2.77, -4.931], [0.0, 8.578, -4.931], [3.038, 8.578, -4.931], [-1.519, 7.369, -4.864], [1.519, 1.561, -4.864], [1.519, 7.369, -4.864], [-1.519, 1.561, -4.864], [-3.038, 4.38, -4.054], [0.0, 10.188, -4.054], [0.0, 4.38, -4.054], [3.038, 4.38, -4.054], [-1.519, 4.423, -3.02], [-4.557, 4.423, -3.02], [1.519, 4.423, -3.02], [4.557, 4.423, -3.02], [-1.519, 7.234, -2.931], [-4.557, 7.234, -2.931], [1.519, 7.234, -2.931], [4.557, 7.234, -2.931], [0.0, 7.276, -1.897], [-3.038, 7.276, -1.897], [3.038, 7.276, -1.897], [0.0, 1.469, -1.897], [-1.519, 4.288, -1.087], [1.519, 10.096, -1.087], [1.519, 4.288, -1.087], [-1.519, 10.096, -1.087], [0.0, 3.079, -1.02], [-3.038, 3.079, -1.02], [3.038, 3.079, -1.02], [0.0, 8.886, -1.02], [0.0, 5.69, -0.913], [-3.038, 5.69, -0.913], [3.038, 5.69, -0.913], [0.0, 11.498, -0.913], [-1.519, 4.504, 0.913], [-4.557, 4.504, 0.913], [1.519, 4.504, 0.913], [4.557, 4.504, 0.913], [-1.519, 7.116, 1.02], [-4.557, 7.116, 1.02], [1.519, 7.116, 1.02], [4.557, 7.116, 1.02], [0.0, 5.907, 1.087], [-3.038, 5.907, 1.087], [3.038, 5.907, 1.087], [0.0, 0.099, 1.087], [-1.519, 2.918, 1.897], [1.519, 8.726, 1.897], [1.519, 2.918, 1.897], [-1.519, 8.726, 1.897], [0.0, 2.961, 2.931], [-3.038, 2.961, 2.931], [3.038, 2.961, 2.931], [0.0, 8.769, 2.931], [0.0, 5.772, 3.02], [-3.038, 5.772, 3.02], [3.038, 5.772, 3.02], [0.0, 11.58, 3.02], [1.519, 5.814, 4.054], [-1.519, 5.814, 4.054], [4.557, 5.814, 4.054], [-4.557, 5.814, 4.054], [0.0, 2.826, 4.864], [3.038, 8.634, 4.864], [-3.038, 8.634, 4.864], [0.0, 8.634, 4.864], [1.519, 1.616, 4.931], [-1.519, 1.616, 4.931], [-1.519, 7.424, 4.931], [1.519, 7.424, 4.931], [1.516, 4.24, 5.086], [-1.519, 4.237, 5.076], [-1.517, 10.044, 5.077], [1.52, 10.044, 5.082], [3.044, 3.056, 6.903], [-0.01, 3.041, 6.909], [-3.027, 3.034, 6.916], [-0.008, 8.853, 6.92], [-0.016, 11.451, 7.037], [-3.035, 5.63, 7.046], [3.05, 5.646, 7.055], [-0.001, 5.635, 7.06], [-4.565, 4.436, 7.037], [-1.515, 4.429, 7.038], [1.524, 4.447, 7.049], [4.554, 4.434, 7.048], [-3.018, 7.27, 7.82], [-0.033, 1.457, 7.841], [-0.014, 7.268, 7.866], [3.064, 7.269, 7.874], [1.512, 1.511, 8.863], [1.532, 7.289, 8.904], [-1.539, 7.316, 8.931], [-1.507, 1.48, 9.007], [1.512, 10.139, 9.005], [-1.509, 4.252, 9.025], [1.534, 4.282, 9.04], [-1.531, 10.168, 9.07], [-3.04, 4.433, 9.982], [0.007, 4.322, 10.037], [0.01, 10.1, 10.04], [3.033, 4.335, 10.073], [-4.511, 7.254, 10.702], [1.39, 7.153, 10.763], [-1.502, 7.217, 10.87], [4.568, 7.266, 10.895], [-0.049, 5.912, 10.955], [-3.046, 6.006, 10.96], [0.006, 8.516, 10.983], [-5.954, 5.936, 11.043], [2.962, 5.942, 11.053], [3.03, 8.669, 11.074], [-3.082, 8.563, 11.146], [0.082, 2.794, 11.185], [4.602, 7.151, 12.795], [1.514, 7.249, 12.85], [2.471, 8.841, 12.86], [-1.688, 7.266, 12.957], [4.521, 4.415, 13.015], [-4.302, 4.692, 13.107], [-0.005, 11.471, 13.17], [-2.731, 8.802, 13.21], [3.026, 5.761, 13.266], [1.84, 4.089, 13.356], [-0.085, 3.18, 13.413], [-0.714, 5.104, 13.69], [-0.034, 6.8, 13.85], [-2.668, 5.506, 14.032], [0.995, 1.452, 14.052], [-2.348, 3.305, 14.178], [-2.499, 8.009, 15.714], [4.632, 5.985, 15.79], [1.16, 7.073, 15.925], [-2.568, 2.643, 16.063], [1.03, 1.403, 16.069], [-0.128, 3.684, 16.335], [-3.967, 4.836, 16.346], [3.998, 4.063, 17.358], [0.926, 7.101, 18.666], [3.398, 8.215, 18.909], [-0.233, 3.59, 18.933], [-3.823, 4.867, 18.963], [1.006, 1.316, 18.999], [-1.428, 5.999, 19.039], [-0.186, 9.475, 19.049], [2.185, 4.784, 19.044], [-1.42, 5.982, 21.792], [3.436, 8.244, 21.751], [2.243, 4.766, 21.747], [1.014, 1.295, 21.732], [-0.238, 9.421, 21.786], [4.645, 5.933, 21.962], [-2.652, 8.268, 22.056], [-3.851, 4.778, 21.727], [1.019, 7.107, 21.522], [-0.222, 3.62, 21.705]]}, "structure_relaxed_in_r2scan": {"lattice_angstrom": [[6.077, 5.808, 0.0], [-6.077, 5.808, 0.0], [2.511, 3.644, 43.018]], "species": ["Se", "Se", "Se", "Se", "Se", "Sc", "Sc", "Sc", "Sc", "Sc", "Se", "Se", "Se", "Se", "Se", "Sc", "Sc", "Sc", "Sc", "O", "Sc", "O", "Ga", "O", "O", "O", "O", "O", "O", "Ga", "O", "O", "O", "O", "O", "O", "O", "Ga", "O", "Ga", "Ga", "Ga", "Ga", "Ga", "Ga", "Ga", "O", "O", "O", "O", "O", "O", "O", "O", "Ga", "Ga", "Ga", "Ga", "Ga", "Ga", "Ga", "Ga", "O", "O", "O", "O", "O", "O", "O", "O", "O", "O", "O", "O", "O", "O", "O", "O", "Ga", "Ga", "Ga", "Ga", "Ga", "Ga", "Ga", "Ga", "O", "O", "O", "O", "O", "O", "O", "O", "Ga", "Ga", "Ga", "Ga", "Ga", "Ga", "Ga", "Ga", "O", "O", "O", "O", "O", "O", "O", "O", "O", "O", "O", "O", "O", "O", "O", "O", "Ga", "Ga", "Ga", "Ga", "Ga", "Ga", "Ga", "Ga", "O", "O", "O", "O", "O", "O", "O", "O", "Ga", "Ga", "Ga", "Ga", "Ga", "Ga", "Ga", "Ga", "O", "O", "O", "O", "O", "O", "O", "O", "O", "O", "O", "O", "O", "O", "O", "O", "Ga", "Ga", "Ga", "Ga", "Ga", "Ga", "Ga", "Ga", "O", "O", "O", "O", "O", "O", "O", "O", "Ga", "Ga", "Ga", "Ga", "Ga", "Ga", "Ga", "Ga", "O", "O", "O", "O", "O", "O", "O", "O", "O", "O", "Ga", "O", "O", "O", "Sc", "Ga", "Sc", "O", "Sc", "O", "Ga", "Sc", "O", "O", "Se", "Se", "Se", "Sc", "Sc", "Se", "Se", "Sc", "Sc", "Se", "Sc", "Sc", "Se", "Se", "Se", "Se", "Sc", "Sc", "Sc", "Sc", "Sc", "Se", "Se", "Se", "Se", "Se"], "cartesian_positions_angstrom": [[0.906, 4.707, -18.638], [-0.44, 1.138, -18.579], [-2.644, 5.788, -18.604], [2.286, 8.179, -18.531], [-1.545, 9.326, -18.56], [1.973, 2.341, -18.294], [-1.463, 3.525, -17.614], [0.988, 10.463, -17.796], [3.259, 5.815, -17.577], [-1.667, 7.453, -16.514], [-4.261, 6.637, -15.944], [2.924, 3.997, -15.654], [-0.644, 5.117, -15.676], [3.826, 7.616, -15.552], [0.339, 8.992, -15.51], [-1.353, 10.092, -13.59], [1.518, 7.548, -13.414], [-1.604, 4.374, -13.36], [1.549, 4.451, -13.294], [5.844, 5.93, -13.213], [-4.565, 6.962, -13.261], [2.949, 5.897, -13.1], [4.442, 7.189, -13.155], [-2.796, 5.957, -13.05], [0.039, 2.93, -12.96], [0.068, 5.922, -12.958], [-3.002, 8.686, -12.833], [-2.932, 2.885, -12.82], [-0.192, 8.596, -12.727], [-1.433, 7.162, -12.722], [-1.5, 1.59, -11.086], [1.526, 7.478, -11.048], [1.52, 4.256, -11.048], [1.502, 1.58, -11.057], [-1.494, 4.25, -11.022], [-1.516, 10.066, -10.992], [1.53, 10.074, -10.904], [0.006, 2.913, -10.898], [-1.55, 7.387, -10.853], [-3.067, 2.992, -10.852], [3.037, 2.981, -10.844], [0.044, 8.859, -10.788], [1.521, 5.883, -10.094], [4.553, 5.844, -10.039], [-4.561, 5.853, -9.99], [-1.512, 5.762, -9.931], [3.023, 5.872, -9.028], [0.044, 5.843, -8.995], [-0.019, 0.08, -8.987], [-3.047, 5.857, -8.956], [0.004, 2.905, -8.959], [3.021, 2.915, -8.927], [-3.017, 2.898, -8.925], [0.001, 8.709, -8.888], [-1.501, 2.918, -7.874], [1.506, 2.932, -7.871], [-1.534, 8.732, -7.863], [1.537, 8.738, -7.863], [3.033, 5.749, -7.059], [0.015, 5.747, -7.039], [-0.006, 11.552, -7.04], [-3.039, 5.741, -7.022], [-1.506, 4.538, -7.013], [4.546, 4.541, -7.004], [-4.559, 4.537, -6.985], [1.523, 4.532, -6.984], [-1.519, 7.147, -6.886], [4.558, 7.15, -6.887], [-4.564, 7.155, -6.885], [1.528, 7.151, -6.886], [-3.036, 5.965, -5.049], [-0.0, 0.156, -5.052], [-0.001, 5.966, -5.051], [3.039, 5.966, -5.053], [-3.038, 8.578, -4.931], [0.0, 2.77, -4.931], [0.0, 8.578, -4.931], [3.038, 8.578, -4.931], [-1.519, 7.369, -4.864], [1.519, 1.561, -4.864], [1.519, 7.369, -4.864], [-1.519, 1.561, -4.864], [-3.038, 4.38, -4.054], [0.0, 10.188, -4.054], [0.0, 4.38, -4.054], [3.038, 4.38, -4.054], [-1.519, 4.423, -3.02], [-4.557, 4.423, -3.02], [1.519, 4.423, -3.02], [4.557, 4.423, -3.02], [-1.519, 7.234, -2.931], [-4.557, 7.234, -2.931], [1.519, 7.234, -2.931], [4.557, 7.234, -2.931], [0.0, 7.276, -1.897], [-3.038, 7.276, -1.897], [3.038, 7.276, -1.897], [0.0, 1.469, -1.897], [-1.519, 4.288, -1.087], [1.519, 10.096, -1.087], [1.519, 4.288, -1.087], [-1.519, 10.096, -1.087], [0.0, 3.079, -1.02], [-3.038, 3.079, -1.02], [3.038, 3.079, -1.02], [0.0, 8.886, -1.02], [0.0, 5.69, -0.913], [-3.038, 5.69, -0.913], [3.038, 5.69, -0.913], [0.0, 11.498, -0.913], [-1.519, 4.504, 0.913], [-4.557, 4.504, 0.913], [1.519, 4.504, 0.913], [4.557, 4.504, 0.913], [-1.519, 7.116, 1.02], [-4.557, 7.116, 1.02], [1.519, 7.116, 1.02], [4.557, 7.116, 1.02], [0.0, 5.907, 1.087], [-3.038, 5.907, 1.087], [3.038, 5.907, 1.087], [0.0, 0.099, 1.087], [-1.519, 2.918, 1.897], [1.519, 8.726, 1.897], [1.519, 2.918, 1.897], [-1.519, 8.726, 1.897], [0.0, 2.961, 2.931], [-3.038, 2.961, 2.931], [3.038, 2.961, 2.931], [0.0, 8.769, 2.931], [0.0, 5.772, 3.02], [-3.038, 5.772, 3.02], [3.038, 5.772, 3.02], [0.0, 11.58, 3.02], [1.519, 5.814, 4.054], [-1.519, 5.814, 4.054], [4.557, 5.814, 4.054], [-4.557, 5.814, 4.054], [0.0, 2.826, 4.864], [3.038, 8.634, 4.864], [-3.038, 8.634, 4.864], [0.0, 8.634, 4.864], [1.519, 1.616, 4.931], [-1.519, 1.616, 4.931], [-1.519, 7.424, 4.931], [1.519, 7.424, 4.931], [1.516, 4.232, 5.055], [-1.521, 4.229, 5.045], [-1.519, 10.036, 5.047], [1.518, 10.036, 5.051], [3.038, 3.053, 6.874], [-0.013, 3.04, 6.876], [-3.031, 3.032, 6.884], [-0.007, 8.851, 6.888], [-0.019, 11.457, 6.986], [-3.04, 5.639, 6.991], [3.046, 5.654, 7.005], [-0.002, 5.649, 7.009], [-4.567, 4.44, 7.04], [-1.517, 4.437, 7.04], [1.521, 4.452, 7.058], [4.551, 4.436, 7.057], [-3.027, 7.265, 7.827], [-0.043, 1.453, 7.841], [-0.015, 7.265, 7.878], [3.059, 7.264, 7.878], [1.5, 1.51, 8.842], [1.532, 7.283, 8.894], [-1.544, 7.315, 8.907], [-1.514, 1.478, 8.989], [1.508, 10.141, 8.98], [-1.514, 4.259, 8.991], [1.527, 4.292, 9.016], [-1.534, 10.176, 9.037], [-3.042, 4.416, 9.983], [-0.002, 4.306, 10.039], [0.004, 10.111, 10.042], [3.031, 4.338, 10.078], [-4.517, 7.262, 10.7], [1.389, 7.144, 10.783], [-1.514, 7.224, 10.892], [4.565, 7.253, 10.916], [-0.059, 5.918, 10.899], [-3.054, 6.012, 10.895], [0.0, 8.513, 10.937], [-5.97, 5.939, 11.027], [2.966, 5.945, 11.036], [3.038, 8.667, 11.071], [-3.083, 8.568, 11.107], [0.058, 2.781, 11.166], [4.59, 7.128, 12.806], [1.506, 7.249, 12.822], [2.469, 8.84, 12.874], [-1.695, 7.27, 12.916], [4.503, 4.426, 13.024], [-4.296, 4.702, 13.077], [-0.01, 11.47, 13.212], [-2.717, 8.798, 13.274], [3.009, 5.769, 13.344], [1.841, 4.076, 13.35], [-0.082, 3.192, 13.483], [-0.703, 5.125, 13.668], [-0.051, 6.838, 13.903], [-2.652, 5.479, 14.055], [0.976, 1.452, 14.072], [-2.346, 3.316, 14.178], [-2.457, 7.978, 15.687], [4.652, 5.982, 15.793], [1.259, 6.991, 15.917], [-2.551, 2.664, 16.126], [1.037, 1.396, 16.106], [-0.105, 3.693, 16.313], [-3.992, 4.818, 16.322], [4.005, 4.057, 17.378], [0.978, 7.1, 18.753], [3.427, 8.223, 18.89], [-0.23, 3.596, 18.962], [-3.789, 4.882, 18.979], [1.038, 1.334, 18.957], [-1.407, 6.008, 18.997], [-0.153, 9.485, 19.016], [2.199, 4.763, 19.04], [-1.409, 5.984, 21.728], [3.439, 8.256, 21.666], [2.244, 4.771, 21.723], [1.03, 1.305, 21.679], [-0.229, 9.424, 21.725], [4.656, 5.94, 21.894], [-2.637, 8.273, 22.04], [-3.845, 4.786, 21.705], [1.026, 7.112, 21.575], [-0.211, 3.625, 21.708]]}}], "notes_on_the_results": {"notes": ["in cell 1 one or more of the contact's atoms have at least four O neighbours, as in their oxide, which the mixed layer's thickness can miss; the barrier is that of this reacted interface", "in cell 1 the two interfaces together hold much more O than the semiconductor's formula gives, as the search could add and remove atoms; a real contact with less O to draw on could have another barrier", "at electron barriers under 0.31 eV the Fermi level is inside r²SCAN's own conduction band, whose electrons may hold the barrier up", "a negative interface energy may mean that the two crystals gain by reacting, or may come from where a free chemical potential was put in its range. The barrier is that of the arrangements found, and another search could give a different one", "the search could add or remove atoms at the chemical potentials given, as if from a reservoir, and the interface energy includes what that gained; had the two crystals been their only source, with pure elements left over, the same cells would give −1.42 J/m², or less if those elements reacted in turn", "the valence edge is the highest level on the k-mesh, without spin–orbit coupling, so the gap and the hole barrier may be a little over this method's converged values"]}, "run_times": ["structure search with the learned potential PET-MAD, 3 runs (225 to 232 atoms): 683 to 1,187 s each on 16 vCPUs (AMD EPYC, Intel Xeon).", "r²SCAN relaxation (232 atoms): 448 s on 16 vCPUs (Intel Xeon).", "r²SCAN single point (232 atoms): 732 s on 60 vCPUs (Intel Xeon)."]}